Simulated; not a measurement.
{"formula": "ZnCrSnSe4", "space_group": "Imma", "property": "Bader charges", "method": {"name": "r²SCAN, with Bader's analysis of the density", "program": "our DFT code", "known_error": "In our tests on over 100 crystals, our DFT code's and VASP's mean charges of an element differed by 0.01 e in the median, and by about 0.3 e at most, in perchlorates, where our DFT code's match a calculation with all the electrons."}, "notes": ["A Bader charge is not an oxidation state: in a salt it's usually smaller, and in an alloy it also counts how the atoms share the space.", "Our own script averages the atoms' charges, and gives any maximum of the density on a bond between two like atoms of a non-metal or metalloid to those atoms.", "Electrons between the atoms, as in an electride, count as an atom's unless the density has a maximum there.", "The values leave out spin–orbit coupling.", "The remaining notes are on the crystal's structure and ground state.", "Without a U, r²SCAN can turn an insulating sulfide or selenide with moments into a metal, as r²SCAN did GaV₄S₈ in our tests, though most such metals had no gap in HSE06 either.", "r²SCAN can give a metal moments that are too large, or that the real one lacks, and can choose the wrong order."], "structure": {"cell": {"a": 7.733, "b": 7.726, "c": 10.929}, "sites": [["Zn", "4e", 0, 0.25, 0.629], ["Cr", "4c", 0.25, 0.25, 0.25], ["Sn", "4a", 0, 0, 0], ["Se", "8h", 0, 0.0235, 0.2516], ["Se", "8i", 0.2464, 0.25, 0.4834]], "relaxed_in": "r²SCAN", "starting_structure": "a calculated one from the Alexandria database"}, "values": {"mean_charges_e": {"Zn": 0.84, "Cr": 1.24, "Sn": 1.23, "Se": -0.83}, "mean_basin_volumes_Å3": {"Zn": 15.8, "Cr": 11.3, "Sn": 18.2, "Se": 29.5}}, "ground_state": {"method": "r²SCAN", "program": "our DFT code", "energy_above_hull_meV_per_atom": 81, "magnetic_order": "ferromagnetic"}, "run_times": {"this_property": ["Our DFT code, r²SCAN single point with Bader charges (14 atoms, 384 k-points, spin-polarised): 64 s on 16 vCPUs (AMD EPYC)."]}}